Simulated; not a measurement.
{"formula": "MgV5O10", "space_group": "P1", "property": "electronic permittivity and Born charges", "method": {"name": "HSE06 perturbation theory, with the ions held, on the structure from r²SCAN+U (U = 1 eV on V), in its magnetic order", "program": "dft", "known_error": "In our tests of HSE06 on 15 magnetic insulators, beside four in which it gave no value or didn't finish, the electronic permittivity was typically 6% from the measured one, and no crystal's mean error was much over 10%, except in two compounds of Eu, whose values were 20 and 51% too high."}, "notes": ["The indices and the reflectance, at normal incidence, hold well below the gap and above the vibrations, and the polarisability is by Clausius and Mossotti's relation. A single permittivity is a mean over directions, and the single index and the reflectance follow from the mean electronic permittivity. The principal indices are listed lowest first, and the birefringence is their spread.", "Tensors have x along a and y in the plane of a and b, and a Born tensor is that of the atom at its site's listed position, with a row for each direction of the field. An element's sites are numbered in the structure's order.", "The structure's stability wasn't tested in HSE06.", "The remaining notes are on the crystal's structure and ground state.", "In our tests on oxides, the gap in r²SCAN with a U missed measured ones by 0.5 eV on average, and was about as often too wide as too narrow.", "r²SCAN+U can choose the wrong magnetic order, or give one to a crystal that really has none."], "caution": "Some of these results are doubtful; see the notes after them.", "values": {"electronic_permittivity": 5.52, "refractive_index": 2.35, "principal_refractive_indices": [2.185, 2.244, 2.597], "birefringence": 0.412, "reflectance_below_the_gap": 0.162, "electronic_polarisability_Å3_per_formula_unit": 25.1, "electronic_permittivity_tensor": [[4.88, -0.14, -0.05], [-0.14, 5.9, -0.91], [-0.05, -0.91, 5.77]], "born_charges_e": [{"site": "Mg", "mean": 2.19, "tensor": [[2.29, 0, 0.04], [0.01, 2.29, 0.01], [-0.06, 0.03, 1.99]]}, {"site": "V1", "mean": 3.6, "tensor": [[5.07, -0.17, -1.01], [-0.46, 2.49, 0.48], [-0.75, 0.7, 3.25]]}, {"site": "V2", "mean": 4.85, "tensor": [[4.44, -0.19, -0.38], [-0.45, 5.08, -1.01], [-0.15, -0.57, 5.04]]}, {"site": "V3", "mean": 3.26, "tensor": [[2.75, 0.13, 0.11], [0.45, 3.68, -0.07], [0.04, -0.35, 3.36]]}, {"site": "V4", "mean": 4.76, "tensor": [[3.38, 0.26, 0.23], [0.69, 5.79, -0.6], [-0.33, -0.92, 5.11]]}, {"site": "V5", "mean": 5.0, "tensor": [[3.88, 0.04, 0.08], [0.34, 6.23, -0.69], [-0.35, -1.11, 4.88]]}, {"site": "O1", "mean": -2.45, "tensor": [[-2.16, 0.02, 0.75], [-0.39, -2.86, -1.13], [1.32, -1.16, -2.35]]}, {"site": "O2", "mean": -2.33, "tensor": [[-2.4, 0.2, 0.53], [-0.38, -2.38, -0.97], [0.75, -0.87, -2.21]]}, {"site": "O3", "mean": -1.97, "tensor": [[-1.44, -0.1, -0.15], [0.09, -2.34, 1.37], [-0.28, 1.19, -2.12]]}, {"site": "O4", "mean": -2.32, "tensor": [[-2.47, 0.23, -0.02], [0.1, -1.61, -0.35], [0.03, -0.44, -2.89]]}, {"site": "O5", "mean": -2.41, "tensor": [[-2.29, -0.22, 0.69], [-0.33, -3.08, -1.23], [1.11, -0.78, -1.86]]}, {"site": "O6", "mean": -2.7, "tensor": [[-1.77, 0.01, -0.53], [0.34, -3.47, 2.12], [-0.76, 2.12, -2.87]]}, {"site": "O7", "mean": -2.56, "tensor": [[-2.48, 0.01, -0.71], [0.16, -2.47, 1.28], [-0.74, 1.11, -2.74]]}, {"site": "O8", "mean": -2.36, "tensor": [[-2.55, -0.12, 0.79], [-0.02, -2.59, -0.96], [0.77, -0.75, -1.94]]}, {"site": "O9", "mean": -2.27, "tensor": [[-2.59, 0.16, -0.2], [0.02, -1.74, 0.18], [-0.32, 0.17, -2.48]]}, {"site": "O10", "mean": -2.29, "tensor": [[-1.66, -0.24, -0.23], [-0.16, -3.03, 1.57], [-0.28, 1.64, -2.17]]}]}, "structure": {"cell": {"a": 5.267, "b": 5.523, "c": 7.22, "alpha": 78.64, "beta": 69.79, "gamma": 62.59}, "sites": [["Mg", "1a", 0, 0, 0], ["V", "1a", 0.1408, 0.5162, 0.8215], ["V", "1a", 0.4001, 0.0612, 0.2261], ["V", "1a", 0.5473, 0.557, 0.0556], ["V", "1a", 0.7141, 0.5426, 0.6037], ["V", "1a", 0.832, 0.0342, 0.4527], ["O", "1a", 0.0336, 0.2451, 0.4356], ["O", "1a", 0.2005, 0.8476, 0.2256], ["O", "1a", 0.3011, 0.2998, 0.0416], ["O", "1a", 0.3668, 0.7194, 0.8391], ["O", "1a", 0.5135, 0.3274, 0.625], ["O", "1a", 0.6008, 0.816, 0.4351], ["O", "1a", 0.6705, 0.2284, 0.2254], ["O", "1a", 0.7626, 0.771, 0.0335], ["O", "1a", 0.9016, 0.3361, 0.8277], ["O", "1a", 0.9427, 0.7607, 0.6206]], "relaxed_in": "r²SCAN+U (U = 1 eV on V)", "starting_structure": "a calculated one from the Materials Project"}, "ground_state": {"method": "r²SCAN+U", "program": "dft", "energy_above_hull_meV_per_atom": 68, "magnetic_order": "ferromagnetic"}, "notes_on_the_results": {"notes": ["Where the gap without exact exchange is narrow or closed, as it is here, HSE06's electronic permittivity can be far off."]}, "run_times": {"this_property": ["HSE06 single point (16 atoms, 48 k-points, spin-polarised): 7.2 min on 16 vCPUs (AMD EPYC).", "HSE06 DFPT permittivity and Born charges with their ground state (16 atoms, 48 k-points, further k-points of its own for the field's response, spin-polarised): 7.1 min on 32 vCPUs (AMD EPYC).", "Together these used 5.7 vCPU-hours."]}}